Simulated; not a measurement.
{"formula": "C14H20CuN4O12Zn", "space_group": "P-1", "property": "surface energy and band edges", "of": {"face": "(1 0 0)", "termination": "O, with H at 0.13 Å and HO at 0.79 Å beneath it as cut"}, "method": {"name": "r²SCAN+rVV10 on a slab, with HSE06 for the band edges that are marked so", "program": "dft", "known_error": "Magnets with a gap are untested, and on ten faces of other crystals ionisation energies were on average 0.8 eV too low in r²SCAN and 0.4 eV off in HSE06, and up to 1.7 and 1.1 too low."}, "notes": ["The slab was started in the crystal's magnetic order, and no other was tried at the face.", "Layers, chains or molecules can stay where the learned potential left them, with forces under the limit, so the outer atoms' moves are unsure.", "The moments are sizes, for each element's outermost atoms, however deep those lie. Each is within a sphere whose radius is about 0.4 of its atom's shortest bond, so a change in that bond at the face changes the value by that alone.", "The cut isn't flat, but goes round some atoms.", "The cut breaks only hydrogen bonds, 8.0 H···O (1.68 to 2.16 Å) per nm², for the two new faces together.", "The slab's atoms weren't shaken in DFT, so any distortion that orders the orbitals at the face may have been missed. In our tests with a U on six faces whose ions have a choice of orbitals, shaking lowered two surface energies, by 12 and 23%.", "The slab is bare and stoichiometric. A learned potential (PET-OMat) chose its cut and starting positions, from which r²SCAN+rVV10 relaxed it, with its middle held. A reconstruction may have been missed.", "The remaining notes are on the crystal's structure and ground state.", "r²SCAN binds monovalent Cu in oxides too weakly against divalent Cu and the metal, by about 0.1 eV for each Cu atom in our test against measurement. So it makes Cu₂O unstable against CuO and Cu, though the real one is stable.", "Without a U, the gap in r²SCAN+rVV10 of a compound with moments on an open d shell can be several times too narrow.", "r²SCAN+rVV10 can choose the wrong magnetic order, or give one to a crystal that really has none."], "caution": "The crystal's structure or ground state is in some doubt; see the notes after the results.", "values": {"surface_energy_J_per_m2": 0.28, "ionisation_energy_eV": 5.29, "electron_affinity_eV": 3.99, "ionisation_energy_hse06_eV": 6.29, "electron_affinity_hse06_eV": 3.67, "gap_at_face_eV": 1.29, "tensile_surface_stress_averaged_over_directions_N_per_m": 0.1, "outer_atoms_move_out_from_slab_middle_A": {"O": -0.31}, "moment_within_spheres_of_topmost_atoms_μB": {"Cu": 0.64}, "their_moment_within_spheres_in_the_crystal_μB": {"Cu": 0.64}}, "structure": {"cell": {"a": 7.045, "b": 8.315, "c": 9.229, "alpha": 102.93, "beta": 105.85, "gamma": 108.4}, "sites": [["N", "2i", -0.005, 0.7505, 0.9555], ["N", "2i", 0.3148, 0.1204, 0.0401], ["H", "2i", -0.0056, 0.7068, 0.8427], ["H", "2i", 0.1284, 0.7522, 0.0353], ["H", "2i", 0.179, 0.3493, 0.9107], ["H", "2i", 0.2464, 0.5116, 0.099], ["H", "2i", 0.2698, 0.3685, 0.4343], ["H", "2i", 0.3233, 0.5516, 0.4033], ["H", "2i", 0.3333, 0.0908, 0.933], ["H", "2i", 0.4067, 0.0742, 0.1118], ["H", "2i", 0.4235, 0.3481, 0.2401], ["H", "2i", 0.5342, 0.3913, 0.0966], ["Cu", "1a", 0, 0, 0], ["Zn", "1g", 0, 0.5, 0.5], ["C", "2i", 0.1054, 0.8215, 0.4388], ["C", "2i", 0.1515, 0.986, 0.3973], ["C", "2i", 0.2054, 0.3695, 0.0368], ["C", "2i", 0.2575, 0.8635, 0.5987], ["C", "2i", 0.3434, 0.1263, 0.5329], ["C", "2i", 0.3866, 0.3172, 0.112], ["C", "2i", 0.4074, 0.0522, 0.6596], ["O", "2i", 0.0403, 0.3326, 0.6401], ["O", "2i", 0.0504, 0.0098, 0.2772], ["O", "2i", 0.2018, 0.4443, 0.392], ["O", "2i", 0.2505, 0.7497, 0.6682], ["O", "2i", 0.43, 0.2842, 0.5379], ["O", "2i", 0.4454, 0.8664, 0.2065]], "relaxed_in": "r²SCAN+rVV10", "starting_structure": "a measured one from the Crystallography Open Database", "slab": {"atoms": 156, "thickness_A": 18.6, "surface_cell": {"a": 8.31, "b": 9.23, "gamma": 102.9}}}, "ground_state": {"method": "r²SCAN+rVV10", "program": "dft", "energy_above_hull_meV_per_atom": 200, "magnetic_order": "ferromagnetic", "kind_of_order_is_decided_in_this_method": false}, "notes_on_the_results": {"notes": ["The remaining notes are on the crystal's structure and ground state.", "The magnetic order is undecided, since the lowest states are too close to rank with confidence. The spins lie 7.0 Å or more apart and hardly couple, so they would be paramagnetic at all but the lowest temperatures."]}, "run_times": {"this_property": ["The learned potential PET-OMat, first guess at the structure, which DFT may not use (52 atoms): 38 s on 4 vCPUs (AMD EPYC).", "The learned potential PET-OMat, screening and relaxations of candidate slabs, 6 runs: from 7 s (at most 96 atoms) to 26 min (at most 200 atoms, 13 faces) on 16 vCPUs (AMD EPYC), summing to 43 min.", "r²SCAN+rVV10 relaxation in a fixed cell, 6 runs (4 k-points, spin-polarised, cell with vacuum): from 98 s (104 atoms, 10 steps) to 5.5 min (156 atoms, 10 steps) on 16 vCPUs (Intel Xeon), summing to 21 min.", "r²SCAN+rVV10 single point, 12 runs (spin-polarised): from 26 s (52 atoms, 36 k-points) to 5.2 min (260 atoms, 6 k-points, cell with vacuum) on 16 vCPUs, summing to 18 min.", "r²SCAN+rVV10 single point with band energies, 4 runs (spin-polarised): from 17 s (52 atoms, 18 k-points, bands at 1 k-point) to 10 min (260 atoms, 6 k-points, bands at 17 k-points, cell with vacuum) on 16 vCPUs (Intel Xeon), summing to 20 min.", "HSE06 single point with band energies (52 atoms, 18 k-points, bands at 2 k-points, spin-polarised): 1.7 min on 16 vCPUs (Intel Xeon).", "HSE06 single point, 3 runs (spin-polarised, cell with vacuum): from 3.7 min (104 atoms, 4 k-points) to 6.2 min (156 atoms, 2 k-points) on 16 vCPUs (Intel Xeon), summing to 15 min.", "Together these used 32 vCPU-hours.", "These runs were for 3 cuts of its faces together."]}}